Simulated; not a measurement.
{"formula": "CuFe2S3", "space_group": "Pnma", "property": "formation and cohesive energy", "units": {"formation energy": "eV per atom", "cohesive energy": "eV per atom"}, "notes": ["The measured volume is a single paper's, mostly at room temperature, and other papers' can differ from it by 1 or 2%.", "These energies are for 0 K, without zero-point motion, and without spin–orbit coupling unless their method names it.", "The starting structure is a measured one from the Crystallography Open Database, with 24 atoms in the primitive cell.", "Each ground state has the lowest of a few collinear magnetic orders, which needn't be the real crystal's.", "A method without structure_from relaxed the crystal itself. Its time sums all of its runs on this crystal, with any search of magnetic orders. A method with structure_from starts from that ground state, whose runs its time leaves out, and so does one with relaxed_again_from, which then relaxes the crystal by its own method. Runs on elements and free atoms, which many crystals share, are mostly left out too. Machines differ, so like runs' times can differ severalfold. K-points are counted before symmetry."], "caution": "Some of these results are doubtful; see the notes after them.", "calculated": {"the local density approximation": [{"method": "LDA", "program": "our DFT code", "notes": ["Its PAW files were made for PBE, and in tests two programs' LDA formation energies typically differed by 0.01 eV per atom, and by 0.02 in oxides."], "caution": "Some of these results are doubtful; see the notes after them.", "values": {"formation energy": -0.442}, "volume_above_measured_percent": -23.7, "magnetic_order": "none", "vCPU_hours": 5.1, "longest_run": "Our DFT code, LDA relaxation (24 atoms, 100 k-points, spin-polarised, 15 steps): 3.1 min on 16 vCPUs (Intel Xeon)", "notes_on_the_results": {"notes": ["Its relaxation moved far from the starting structure, so its bonding may differ from the real crystal's."]}}], "GGAs": [{"method": "BLYP", "program": "our DFT code", "values": {"formation energy": -0.474}, "volume_above_measured_percent": 4.3, "magnetic_order": "antiferromagnetic", "vCPU_hours": 30, "longest_run": "Our DFT code, BLYP single point (24 atoms, 72 k-points, spin-polarised, light settings): 16 min on 16 vCPUs (Intel Xeon)"}, {"method": "PBE", "program": "our DFT code", "values": {"formation energy": -0.392}, "volume_above_measured_percent": -2.8, "magnetic_order": "antiferromagnetic", "vCPU_hours": 54, "longest_run": "Our DFT code, PBE single point (24 atoms, 90 k-points, spin-polarised, light settings): 15 min on 16 vCPUs (Intel Xeon)"}, {"method": "PBEsol", "program": "our DFT code", "notes": ["The ground state's runs didn't search the filling of the open d or f shell, so a state of lower energy, perhaps with a gap, may have been missed."], "caution": "Some of these results are doubtful; see the notes after them.", "values": {"formation energy": -0.399}, "volume_above_measured_percent": -20.1, "magnetic_order": "antiferromagnetic", "vCPU_hours": 36, "longest_run": "Our DFT code, PBEsol single point (24 atoms, 90 k-points, spin-polarised, light settings): 10 min on 16 vCPUs (Intel Xeon)", "notes_on_the_results": {"notes": ["Its relaxation moved far from the starting structure, so its bonding may differ from the real crystal's.", "Its formation energy is from fcc Cu (space group Fm-3m), hcp Fe (space group P6_3/mmc, antiferromagnetic in PBEsol, unlike the real metal; PBEsol puts this form 37 meV per atom lower than bcc Fe) and orthorhombic S₈ (space group Fddd)."]}}, {"method": "revPBE", "program": "our DFT code", "values": {"formation energy": -0.357}, "volume_above_measured_percent": 0.9, "magnetic_order": "antiferromagnetic", "vCPU_hours": 53, "longest_run": "Our DFT code, revPBE single point (24 atoms, 90 k-points, spin-polarised, light settings): 25 min on 16 vCPUs (AMD EPYC)"}, {"method": "RPBE", "program": "our DFT code", "values": {"formation energy": -0.359}, "volume_above_measured_percent": 2.4, "magnetic_order": "antiferromagnetic", "vCPU_hours": 27, "longest_run": "Our DFT code, RPBE single point (24 atoms, 72 k-points, spin-polarised, light settings): 18 min on 16 vCPUs (Intel Xeon)"}], "GGAs with dispersion forces": [{"method": "BEEF-vdW", "program": "VASP 6.6.1", "values": {"formation energy": -0.407}, "volume_above_measured_percent": 1.2, "magnetic_order": "antiferromagnetic"}, {"method": "optB88-vdW", "program": "VASP 6.6.1", "values": {"formation energy": -0.449}, "volume_above_measured_percent": -3.1, "magnetic_order": "antiferromagnetic"}, {"method": "PBE+D3", "program": "our DFT code", "caution": "Some of these results are doubtful; see the notes after them.", "values": {"formation energy": -0.454}, "volume_above_measured_percent": -8.1, "magnetic_order": "antiferromagnetic", "vCPU_hours": 41, "longest_run": "Our DFT code, PBE+D3 single point (24 atoms, 90 k-points, spin-polarised, light settings): 10 min on 16 vCPUs (Intel Xeon)"}, {"method": "rev-vdW-DF2", "program": "VASP 6.6.1", "values": {"formation energy": -0.415}, "volume_above_measured_percent": -5.3, "magnetic_order": "antiferromagnetic"}, {"method": "revPBE+D3", "program": "our DFT code", "notes": ["The ground state's runs didn't search the filling of the open d or f shell, so a state of lower energy, perhaps with a gap, may have been missed."], "caution": "Some of these results are doubtful; see the notes after them.", "values": {"formation energy": -0.502}, "volume_above_measured_percent": -15.8, "magnetic_order": "antiferromagnetic", "vCPU_hours": 46, "longest_run": "Our DFT code, revPBE+D3 single point (24 atoms, 90 k-points, spin-polarised, light settings): 12 min on 16 vCPUs (Intel Xeon)", "notes_on_the_results": {"notes": ["Its relaxation moved far from the starting structure, so its bonding may differ from the real crystal's."]}}, {"method": "rVV10", "program": "VASP 6.6.1", "values": {"formation energy": -0.41}, "volume_above_measured_percent": -1.8, "magnetic_order": "antiferromagnetic"}, {"method": "vdW-DF-cx", "program": "VASP 6.6.1", "values": {"formation energy": -0.386}, "volume_above_measured_percent": -7.3, "magnetic_order": "antiferromagnetic"}, {"method": "vdW-DF2", "program": "VASP 6.6.1", "values": {"formation energy": -0.52}, "volume_above_measured_percent": 6.9, "magnetic_order": "antiferromagnetic"}, {"method": "vdW-DF3-opt2", "program": "VASP 6.6.1", "values": {"formation energy": -0.417}, "volume_above_measured_percent": -6.1, "magnetic_order": "antiferromagnetic"}], "meta-GGAs": [{"method": "LAK", "program": "VASP 6.6.1", "values": {"formation energy": -0.644}, "volume_above_measured_percent": 5.8, "magnetic_order": "antiferromagnetic"}, {"method": "MS2", "program": "VASP 6.6.1", "values": {"formation energy": -0.345}, "volume_above_measured_percent": -1.9, "magnetic_order": "antiferromagnetic"}, {"method": "OFR2", "program": "VASP 6.6.1", "notes": ["In our tests this functional took one or more elements, which it isn't run on, to energies that seem too low by over 0.1 eV per atom. A compound could do the same."], "values": {"formation energy": -0.424}, "volume_above_measured_percent": -5.4, "magnetic_order": "antiferromagnetic"}, {"method": "revTPSS", "program": "VASP 6.6.1", "notes": ["In our tests this functional took one or more elements, which it isn't run on, to energies that seem too low by over 0.1 eV per atom. A compound could do the same."], "values": {"formation energy": -0.249}, "volume_above_measured_percent": -4.5, "magnetic_order": "antiferromagnetic"}, {"method": "r²SCAN", "program": "our DFT code", "values": {"formation energy": -0.56, "cohesive energy": 4.24}, "volume_above_measured_percent": -1.1, "magnetic_order": "antiferromagnetic", "vCPU_hours": 12, "longest_run": "Our DFT code, r²SCAN single point (24 atoms, 72 k-points, spin-polarised, light settings): 2.7 min on 16 vCPUs (Intel Xeon)"}, {"method": "r²SCAN", "program": "VASP 6.6.1", "values": {"formation energy": -0.566, "cohesive energy": 4.23}, "volume_above_measured_percent": -1.3, "magnetic_order": "antiferromagnetic"}, {"method": "r²SCAN+D3", "program": "our DFT code", "caution": "Some of these results are doubtful; see the notes after them.", "values": {"formation energy": -0.576}, "volume_above_measured_percent": -3.2, "magnetic_order": "antiferromagnetic", "vCPU_hours": 12, "longest_run": "Our DFT code, r²SCAN+D3 single point (24 atoms, 72 k-points, spin-polarised, light settings): 2.5 min on 16 vCPUs (Intel Xeon)"}, {"method": "r²SCAN+D4", "program": "our DFT code", "values": {"formation energy": -0.578}, "volume_above_measured_percent": -2.6, "magnetic_order": "antiferromagnetic", "vCPU_hours": 11, "longest_run": "Our DFT code, r²SCAN+D4 single point (24 atoms, 72 k-points, spin-polarised, light settings): 2.5 min on 16 vCPUs (Intel Xeon)"}, {"method": "r²SCAN+rVV10", "program": "our DFT code", "values": {"formation energy": -0.546, "cohesive energy": 4.41}, "volume_above_measured_percent": -2.6, "magnetic_order": "antiferromagnetic", "vCPU_hours": 13, "longest_run": "Our DFT code, r²SCAN+rVV10 single point (24 atoms, 72 k-points, spin-polarised, light settings): 2.6 min on 16 vCPUs (Intel Xeon)"}], "hybrid functionals": [{"method": "B3LYP", "program": "our DFT code", "values": {"formation energy": -0.697}, "volume_above_measured_percent": 8.1, "magnetic_order": "antiferromagnetic", "vCPU_hours": 27, "longest_run": "Our DFT code, B3LYP single point (24 atoms, 18 k-points, spin-polarised): 17 min on 16 vCPUs (Intel Xeon)"}, {"method": "HSE06", "program": "our DFT code", "values": {"formation energy": -0.657}, "volume_above_measured_percent": 3.9, "magnetic_order": "antiferromagnetic", "vCPU_hours": 21, "longest_run": "Our DFT code, HSE06 single point (24 atoms, 18 k-points, spin-polarised): 10 min on 16 vCPUs (AMD EPYC)"}, {"method": "HSE06+D3", "program": "our DFT code", "caution": "Some of these results are doubtful; see the notes after them.", "values": {"formation energy": -0.693}, "volume_above_measured_percent": -1.6, "magnetic_order": "antiferromagnetic", "vCPU_hours": 24, "longest_run": "Our DFT code, HSE06+D3 single point (24 atoms, 18 k-points, spin-polarised): 18 min on 16 vCPUs (Intel Xeon)"}, {"method": "HSEsol", "program": "our DFT code", "values": {"formation energy": -0.636}, "volume_above_measured_percent": -0.5, "magnetic_order": "antiferromagnetic", "vCPU_hours": 41, "longest_run": "Our DFT code, HSEsol relaxation (24 atoms, 18 k-points, spin-polarised, 4 steps): 28 min on 16 vCPUs (AMD EPYC)"}, {"method": "PBE0", "program": "our DFT code", "values": {"formation energy": -0.663}, "volume_above_measured_percent": 3.7, "magnetic_order": "antiferromagnetic", "vCPU_hours": 24, "longest_run": "Our DFT code, PBE0 single point (24 atoms, 18 k-points, spin-polarised): 13 min on 16 vCPUs (AMD EPYC)"}, {"method": "r²SCAN0", "program": "our DFT code", "values": {"formation energy": -0.793}, "volume_above_measured_percent": 3.7, "magnetic_order": "antiferromagnetic", "vCPU_hours": 29, "longest_run": "Our DFT code, r²SCAN0 single point (24 atoms, 18 k-points, spin-polarised): 22 min on 16 vCPUs (Intel Xeon)"}, {"method": "r²SCANh", "program": "our DFT code", "values": {"formation energy": -0.644}, "volume_above_measured_percent": 1.0, "magnetic_order": "antiferromagnetic", "vCPU_hours": 24, "longest_run": "Our DFT code, r²SCANh single point (24 atoms, 18 k-points, spin-polarised): 14 min on 16 vCPUs (AMD EPYC)"}]}, "without_a_value": [{"methods": ["AM05 in VASP"], "why": "It ran, and gave no value of this that we count. Its report says: Elemental S couldn't be calculated in AM05, so there is no formation energy."}, {"methods": ["optB86b-vdW in VASP"], "why": "It ran, and gave no value of this that we count. Its report says: Elemental Fe couldn't be calculated in optB86b-vdW, so there is no formation energy."}, {"methods": ["PBE+U in our DFT code"], "why": "It ran, and gave no value of this that we count."}, {"methods": ["SCAN in VASP"], "why": "Our set-up doesn't run it."}], "notes_on_the_results": {"notes_on_several_methods": [{"methods": ["PBE+D3", "revPBE+D3", "r²SCAN+D3", "HSE06+D3"], "note": "D3's coefficients change steeply with this crystal's size, which may have given it a false cell, energy, modulus or magnetic order."}]}}